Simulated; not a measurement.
{"formula": "Eu2SnBr6", "space_group": "R-3m", "property": "plasma frequency and Fermi velocity", "method": {"name": "r²SCAN+rVV10", "program": "The DFT code and BoltzTraP2 26.3.1", "known_error": "In our tests on 28 metals, its plasma frequencies missed the measured ones by 13% in the median and were mostly too high, most of all in the magnets Fe and FeSn, at 1.7 and 2.6 times the measured."}, "notes": ["BoltzTraP2 interpolated the bands from 196 irreducible k-points. The sums over the Fermi surface are at 300 K, without spin–orbit coupling. The plasma frequency is Drude's, unscreened. All electrons are taken to have one mean free path λ, which isn't calculated. Correlations that make electrons heavier are left out.", "These are the figures of the magnetic order that is given, and can change much with that order.", "The remaining notes are on the crystal's structure and ground state.", "r²SCAN can make the volume of a compound of divalent Eu 5% too small."], "caution": "Some of these results are doubtful; see the notes after them.", "values": {"plasma_frequency_eV": 0.37, "rms_fermi_velocity_1e5_m_per_s": 1.29, "resistivity_times_mean_free_path_1e-16_ohm_m2": 745, "lowest_plasma_frequency_eV": 0.04, "highest_plasma_frequency_eV": 0.45, "resistivity_times_mean_free_path_along_best_axis_1e-16_ohm_m2": 500, "resistivity_times_mean_free_path_along_worst_axis_1e-16_ohm_m2": null, "spin_polarisation_of_current_percent": -24}, "structure": {"cell": {"a": 4.414, "c": 55.668}, "sites": [["Eu", "6c", 0, 0, 0.4439], ["Sn", "3a", 0, 0, 0], ["Br", "6c", 0, 0, 0.0819], ["Br", "6c", 0, 0, 0.1939], ["Br", "6c", 0, 0, 0.3046]], "relaxed_in": "r²SCAN+rVV10", "starting_structure": "a calculated one from the Open Quantum Materials Database"}, "ground_state": {"method": "r²SCAN+rVV10", "program": "dft", "energy_above_hull_meV_per_atom": 61, "magnetic_order": "ferromagnetic", "kind_of_order_is_decided_in_this_method": false}, "notes_on_the_results": {"notes": ["The plasma frequency is 0.45 eV in the ab plane and 0.04 along c, with a root mean square of 0.37.", "The resistivity times λ is 500 × 10⁻¹⁶ Ω m² in the ab plane and 34000 along c, with a harmonic mean of 745. A product of over 999 isn't given as a value, since it is only rough, and the k-mesh's noise can make it far too low.", "The mean plasma frequency is 0.23 eV for the majority spin and 0.29 eV for the minority spin, which add in squares. In these sums the two spins have 0.10 and 0.01 states per eV and atom, with root-mean-square velocities of 0.85 and 2.82 × 10⁵ m/s. With one relaxation time, the current's spin polarisation is 24%, in favour of the minority spin.", "A plasma frequency under 0.2 eV may be mostly the k-mesh's noise.", "r²SCAN+rVV10 puts europium's filled 4f states too high, so the real crystal may be a semiconductor, with no Fermi surface.", "In this method it has few carriers, whose number rests on a slight overlap of the bands, so these figures are only rough.", "The remaining notes are on the crystal's structure and ground state.", "The magnetic order is undecided, since the lowest states are too close to rank with confidence.", "r²SCAN puts europium's filled 4f states too high, which often closes a gap, and then makes its magnetic order unreliable. In that functional the crystal's electrons nearly fill whole bands, so the real one may well be a semiconductor.", "Spin–orbit coupling takes the ground state's density of states at the Fermi level from 0.15 to 0.28 per eV per atom.", "r²SCAN+rVV10 can choose the wrong magnetic order in a metal."]}, "run_times": {"this_property": ["r²SCAN+rVV10 single point with band energies, 5 runs (9 atoms, 361 k-points, spin-polarised): from 10 s (bands at 32 k-points) to 89 s (bands at 320 k-points) on 16 vCPUs, summing to 3.2 min.", "BoltzTraP2, band interpolation and Boltzmann transport, 3 runs (9 atoms, 16 bands): from 4 s (32 irreducible k-points) to 6 s (196 irreducible k-points) on 4 vCPUs (AMD EPYC), summing to 15 s.", "Together these used 52 vCPU-minutes."]}}